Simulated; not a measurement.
{"formula": "La3Ni7Ga4", "space_group": "C2/m", "property": "plasma frequency and Fermi velocity", "method": {"name": "r²SCAN", "program": "The DFT code and BoltzTraP2 26.3.1", "known_error": "In our tests on 28 metals, its plasma frequencies missed the measured ones by 13% in the median and were mostly too high, most of all in the magnets Fe and FeSn, at 1.7 and 2.6 times the measured."}, "notes": ["BoltzTraP2 interpolated the bands from 706 irreducible k-points. The sums over the Fermi surface are at 300 K, without spin–orbit coupling. The plasma frequency is Drude's, unscreened. All electrons are taken to have one mean free path λ, which isn't calculated. Correlations that make electrons heavier are left out."], "structure": {"cell": {"a": 14.646, "b": 4.053, "c": 9.38, "beta": 122.97}, "sites": [["La", "2a", 0, 0, 0], ["La", "4i", 0.3126, 0, 0.3261], ["Ni", "2c", 0, 0, 0.5], ["Ni", "4i", 0.1093, 0, 0.8256], ["Ni", "4i", 0.3451, 0, 0.734], ["Ni", "4i", 0.5007, 0, 0.7001], ["Ga", "4i", 0.1095, 0, 0.377], ["Ga", "4i", 0.3199, 0, 0.9907]], "relaxed_in": "r²SCAN", "starting_structure": "a calculated one from the Alexandria database"}, "values": {"plasma_frequency_eV": 3.06, "rms_fermi_velocity_1e5_m_per_s": 3.35, "resistivity_times_mean_free_path_1e-16_ohm_m2": 19.1, "lowest_plasma_frequency_eV": 2.19, "highest_plasma_frequency_eV": 3.86, "resistivity_times_mean_free_path_along_best_axis_1e-16_ohm_m2": 12.1, "resistivity_times_mean_free_path_along_worst_axis_1e-16_ohm_m2": 34.7}, "ground_state": {"method": "r²SCAN", "program": "dft", "energy_above_hull_meV_per_atom": 57, "magnetic_order": "none"}, "notes_on_the_results": {"notes": ["The plasma frequency is 3.86 eV along b, 2.88 at 9° from the normal to the bc plane and 2.19 at 9° from c, with a root mean square of 3.06. On their own k-mesh, these sums have 0.53 states per eV and atom at the Fermi level.", "The resistivity times λ is 12.1 × 10⁻¹⁶ Ω m² along b, 22.0 at 16° from a and 34.7 at 16° from the normal to the ab plane, with a harmonic mean of 19.1."]}, "run_times": {"this_property": ["r²SCAN single point with band energies, 5 runs (14 atoms, 200 k-points): from 26 s (bands at 104 k-points) to 49 s (bands at 706 k-points) on 16 vCPUs (Intel Xeon), summing to 3.3 min.", "BoltzTraP2, band interpolation and Boltzmann transport, 3 runs (14 atoms, 9 bands): from 3 s (104 irreducible k-points) to 5 s (706 irreducible k-points) on 4 vCPUs (AMD EPYC), summing to 11 s.", "Together these used 53 vCPU-minutes."]}}